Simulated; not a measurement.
{"formula": "Ti3VSe6", "space_group": "R-3", "property": "band gap", "method": {"name": "HSE06, without phonons or spin–orbit coupling", "program": "dft", "known_error": "In our tests on 44 magnetic insulators of 3d metals, HSE06 missed the measured gap, mostly an edge of absorption, by 0.7 eV on average, and was usually too wide."}, "notes": ["The least direct gap is taken within one spin.", "HSE06's band edges were sought on its k-mesh, at points where the ground state's bands lie at or near their edges, and where its own levels pointed to a narrower gap. So a place that symmetry doesn't fix is usually taken from those bands, and is only rough.", "HSE06 can open a false gap in a magnetic chalcogenide, pnictide or intermetallic compound of V, Cr, Fe, Co or Ni that is really a metal, or make a real gap far too wide: in one of our tests three times the measured one.", "Coordinates of k are in the reciprocal axes of the conventional cell.", "The remaining notes are on the crystal's structure and ground state.", "Without a U, r²SCAN can turn an insulating sulfide or selenide with moments into a metal, as r²SCAN did GaV₄S₈ in our tests, though most such metals had no gap in HSE06 either.", "r²SCAN can give a metal moments that are too large, or that the real one lacks, and can choose the wrong order."], "structure": {"cell": {"a": 6.246, "c": 18.297}, "sites": [["Ti", "3a", 0, 0, 0], ["Ti", "6c", 0, 0, 0.3331], ["V", "3b", 0, 0, 0.5], ["Se", "18f", -0.0006, 0.3345, 0.4168]], "relaxed_in": "r²SCAN", "starting_structure": "a calculated one from the Open Quantum Materials Database"}, "values": {"band_gap_eV": 0.52, "gap_type": "indirect", "valence_top_at": "zone-boundary point k = (0, 0.5, 1)", "conduction_bottom_at": "near k = (0.33, 0.33, 0)", "least_direct_gap_eV": 0.85, "least_direct_gap_at": "zone-boundary point k = (0, 0.5, 1)"}, "ground_state": {"method": "r²SCAN", "program": "dft", "energy_above_hull_meV_per_atom": 1, "band_gap_eV": 0.0, "magnetic_order": "ferrimagnetic"}, "notes_on_the_results": {"notes": ["Both edges belong to the minority spin.", "The structure was relaxed as a metal's, since r²SCAN leaves it no gap."]}, "run_times": {"this_property": ["HSE06 single point with band energies, 4 runs (10 atoms, 81 k-points, spin-polarised): from 42 s (bands at 1 k-point) to 1.7 min (bands at 9 k-points) on 16 vCPUs (AMD EPYC), summing to 5.6 min.", "PBEsol+U single point, 2 runs (10 atoms, 16 k-points, spin-polarised): 8 to 19 s each on 4 vCPUs (AMD EPYC).", "PBEsol+U search for the lowest filling of the orbitals (10 atoms, 16 k-points, spin-polarised, light settings): 28 s on 4 vCPUs (Intel Xeon 6975P-C).", "Together these used 93 vCPU-minutes."]}}